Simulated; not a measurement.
{"material": "amorphous Ti₅₁Pb₄₀Nb₉ oxide", "nominal_atomic_percent": {"Nb": 3.4, "O": 62.19, "Pb": 15.12, "Ti": 19.28}, "how_its_cells_were_made": "The learned potential PET-MAD-S 1.6 cooled 6 melts of about 100 atoms (starting temperature 3200 to 3900 K) at 69 to 85 K/ps, with its pressure corrected to DFT's, to 45% of their starting temperature, and then to 300 K in a few ps. VASP, in r²SCAN+rVV10 without spin, then relaxed each glass's atoms and volume at 0 K. Springs kept the hot anions from pairing. So fast a quench leaves more disorder than a real glass has, and the composition may really crystallise or unmix.", "cell": "Number 2 of 6. One cell's values scatter about the glass's.", "atoms_in_the_cell": {"Nb": 4, "O": 63, "Pb": 15, "Ti": 19}, "structure": {"method": "A learned potential's quench, last relaxed in r²SCAN+rVV10 by our DFT code.", "cubic_cell_side_angstrom": 11.415, "positions_angstrom": {"Nb": [[8.77, 2.48, 2.06], [9.02, 10.81, 0.19], [5.28, 3.85, 10.38], [1.98, 3.55, 10.34]], "O": [[0.97, 2.08, 9.94], [5.12, 4.22, 8.36], [0.57, 5.12, 10.58], [6.24, 9.52, 1.89], [4.11, 9.92, 3.46], [4.89, 3.01, 5.37], [2.32, 11.08, 8.75], [0.18, 5.98, 7.47], [7.09, 4.86, 9.87], [5.13, 7.69, 3.6], [0.23, 5.8, 2.24], [3.4, 1.94, 7.57], [1.19, 10.38, 11.16], [7.11, 4.31, 6.57], [0.08, 0.22, 7.83], [1.32, 11.06, 2.62], [2.57, 6.37, 3.86], [7.96, 4.13, 1.28], [7.75, 7.4, 10.37], [5.62, 4.79, 0.61], [1.63, 3.77, 0.89], [10.61, 10.41, 4.47], [0.62, 4.38, 4.84], [7.36, 6.87, 1.38], [3.62, 8.02, 5.93], [11.25, 7.1, 4.95], [9.31, 3.54, 3.87], [10.39, 3.08, 1.28], [5.15, 8.1, 0.08], [6.17, 1.42, 7.62], [2.88, 8.22, 1.87], [6.86, 2.52, 2.82], [6.23, 9.26, 5.88], [9.63, 1.72, 6.06], [9.88, 4.39, 6.22], [3.68, 2.6, 10.56], [8.85, 9.07, 0.96], [1.85, 9.2, 4.23], [8.67, 6.37, 5.15], [3.87, 10.53, 0.4], [1.9, 4.25, 8.55], [8.3, 1.11, 0.78], [9.69, 5.64, 0.15], [2.26, 0.13, 5.73], [6.21, 2.32, 10.57], [6.42, 11.19, 4.0], [0.26, 1.76, 3.97], [6.04, 6.91, 7.63], [3.52, 1.02, 3.16], [9.15, 1.01, 3.31], [7.99, 8.97, 3.93], [10.46, 11.07, 1.46], [3.56, 5.08, 10.42], [10.02, 10.83, 10.04], [8.7, 6.17, 7.99], [4.52, 4.36, 2.93], [9.86, 8.24, 7.02], [4.83, 9.46, 8.37], [0.68, 2.6, 6.79], [7.01, 5.08, 3.78], [0.61, 8.9, 8.95], [2.76, 4.94, 6.3], [7.28, 10.2, 10.76]], "Pb": [[0.45, 9.34, 6.12], [8.33, 11.21, 5.29], [5.03, 5.5, 4.99], [3.43, 5.96, 8.31], [0.69, 9.09, 1.58], [9.09, 7.43, 2.89], [10.25, 2.05, 8.24], [7.96, 8.57, 8.36], [5.67, 0.66, 2.14], [3.42, 5.76, 1.28], [10.8, 6.81, 9.54], [2.98, 2.98, 4.12], [2.22, 0.8, 0.72], [3.14, 9.12, 9.88], [5.44, 0.39, 9.51]], "Ti": [[1.15, 4.46, 6.84], [10.06, 6.56, 6.42], [6.31, 4.2, 2.38], [3.32, 8.1, 4.04], [5.03, 2.67, 7.11], [1.92, 0.88, 7.37], [2.67, 10.99, 3.96], [10.89, 0.23, 3.25], [10.66, 2.81, 5.09], [0.47, 10.57, 9.42], [4.42, 9.15, 1.41], [7.04, 8.52, 0.29], [7.9, 5.7, 0.06], [8.35, 4.59, 5.17], [0.82, 5.94, 3.97], [7.06, 5.4, 8.05], [11.31, 4.64, 0.85], [5.09, 8.45, 6.93], [6.27, 9.33, 3.89]]}}, "density": {"method": "The volume that VASP's r²SCAN+rVV10 gave after the learned potential's quench.", "known_error": "It was 4% from the measured density (root mean square) in 45 oxide glasses and dense films.", "g_per_cm3": 6.03}, "thermal_conductivity": {"method": "Calculated by the harmonic theory of Allen and Feldman, in r²SCAN+rVV10 without spin, by our plane-wave PAW DFT code. That relaxed the cell's atoms again at its volume, to 0.003 eV/Å, and found its force constants by perturbation theory, at 500 eV and Γ. They were interpolated to 4×4×4 wavevectors, with the long-ranged forces of the Born charges. A mode's diffusivity sums its couplings to the others by the heat flux, and we gave that sum's delta function a Gaussian's standard deviation of 0.98 meV, which is four spacings of the lower half of the modes. The modes have Bose–Einstein statistics, and the structure is frozen at every temperature. Anharmonicity, the long free paths of sound waves, any electrons' heat and a film's interfaces are left out.", "known_error": "It usually reads low, and it failed its check on films. For about 55 bulk oxide glasses at room temperature, it gave a median 0.8 of the measured value, and 0.65 to 1.1 for eight in ten. About a quarter of those were measured as diffusivities, which we multiplied by our own heat capacities. For 19 oxide and nitride films the median was 0.8 too, but that range was 0.5 to 1.6, and it predicted the changes between one laboratory's films no better than assuming none. In–Zn and In–Ga–Zn oxides read 0.45 to 0.75, and no oxide of Hf or Zr could be checked. Other temperatures are nearly unchecked, and the cold values can be much lower still, as Si₃N₄'s was at 100 K.", "at_300_k_w_per_m_k": 0.651, "along_x_y_and_z_at_300_k_w_per_m_k": [0.671, 0.59, 0.692], "by_temperature_w_per_m_k": {"100 K": 0.32, "150 K": 0.445, "200 K": 0.537, "250 K": 0.603, "300 K": 0.651, "400 K": 0.711, "500 K": 0.745, "600 K": 0.765}}, "dielectric_response": {"method": "Perturbation theory in r²SCAN+rVV10 by our DFT code, on a shifted 2×2×2 mesh, with the ions' part from the harmonic modes at Γ. One soft mode can dominate that part in a cell.", "known_error": "These weren't themselves checked against measurements. In 356 oxide cells both constants were a median 2% above those of a method in VASP, whose static constant erred by about 25% against measured oxides. That one was 1.6 to 1.8 times too high for five of nine films with much La or Zr, and only 0.4 to 0.6 of the four highest measured constants, those of Nb₂O₅, SrTa₂O₆, LaLuO₃ and a bismuth borate.", "electronic_dielectric_constant": 5.07, "static_dielectric_constant": 28.2, "mean_born_charges_e": {"Nb": 6.17, "O": -2.63, "Pb": 3.28, "Ti": 4.83}}, "run_times": ["r²SCAN+rVV10 relaxation, perturbation theory with a field and Allen–Feldman sums in our DFT code (101 atoms): 884 s on 16 vCPUs (AMD EPYC)."]}